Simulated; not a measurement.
{"formula": "Tl4Mg3MnF12", "space_group": "Im-3m", "property": "magnetic ground state among collinear orders", "method": {"name": "r²SCAN+U (U = 1.7 eV on Mn)", "program": "dft", "known_error": "On oxides and halides with a U in our tests, it told rightly whether a magnet has a net moment or is an antiferromagnet in 158 of 184, missed measured ordered moments by 0.3 μB on average, and gave an order to 10 of 11 that really have none. Its competing phases and elements may have used any of our builds. Put on one zero, their energies agreed within 0.13 meV per atom in nine of ten, but about one magnetic run in fifty ended in another state."}, "notes": ["The moments are spins alone, and a site's is that within a sphere whose radius is about 0.4 of its atom's shortest bond.", "The values with spin–orbit coupling rest on a further run, with no atom moved and the spins started along c. All the others leave it out.", "In our tests on five chlorides and bromides, the gap in r²SCAN with a U was up to 1.5 eV too narrow. We have tested no fluoride, whose gap may be several eV too narrow.", "With spin–orbit coupling a gap in r²SCAN+U is usually too narrow, so it needn't be nearer the real one than the gap without."], "caution": "Some of these results are doubtful; see the notes after them.", "structure": {"cell": {"a": 8.241}, "sites": [["Tl", "8c", 0.25, 0.25, 0.25], ["Mg", "6b", 0, 0.5, 0.5], ["Mn", "2a", 0, 0, 0], ["F", "12d", 0.25, 0, 0.5], ["F", "12e", 0.2588, 0, 0]], "relaxed_in": "r²SCAN+U (U = 1.7 eV on Mn)", "starting_structure": "a calculated one from the Alexandria database"}, "values": {"magnetic_order": "ferromagnetic", "kind_of_order_is_decided_in_this_method": false, "net_moment_μB_per_formula_unit": 5.0, "magnetisation_T": 0.21, "site_moments_μB": {"Mn": 4.29}, "with_spin_orbit": {"sizes_of_spin_moments_μB": {"Mn": 4.29}, "net_spin_moment_μB_per_formula_unit": 5.0}, "without_it_on_the_same_k_points": {"sizes_of_spin_moments_μB": {"Mn": 4.29}, "net_spin_moment_μB_per_formula_unit": 5.0}, "list_of_orders": [{"order": "spins opposed in all of the Mn–Mn pairs at 7.14 Å", "energy_meV_per_magnetic_atom": -0.1}, {"order": "spins opposed in half of the Mn–Mn pairs at 7.14 Å", "energy_meV_per_magnetic_atom": -0.1}, {"order": "parallel spins", "energy_meV_per_magnetic_atom": 0}]}, "ground_state": {"method": "r²SCAN+U", "program": "dft", "energy_above_hull_meV_per_atom": 2}, "notes_on_the_results": {"notes": ["By their coarse meshes of k-points, the list's energies can be several meV off.", "The magnetic order is undecided, since the lowest states are too close to rank with confidence. One of them has opposed spins and no net moment, and the values are for another. The spins lie 7.1 Å or more apart and hardly couple, so they would be paramagnetic at all but the lowest temperatures.", "No state is clearly lower than this one, of those found from three collinear starts. The list's distances and energies, per Mn, are from rougher runs with fewer k-points, on the structure relaxed from parallel spins. With the full k-points, and relaxed only where that promised a gain, the best other state lies 0.1 meV per Mn lower. That is so slight that parallel spins are shown by convention. The gap depends on the order: in r²SCAN+U and on the same k-points, another state, with opposed spins and no net moment, has a gap that is 0.09 eV wider."]}}